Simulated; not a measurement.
{"formula": "Zn2GeSiN4", "space_group": "P2_1", "property": "point defect", "of": {"defect": "Ge on Zn's site", "site": ["Zn", "2a", 0.4106, 0.5009, 0.8788]}, "method": {"name": "r²SCAN supercell at one k-point, searched from several starting structures in PBEsol, relaxed in VASP, given its energies by single points in our DFT code, corrected for its size, and set against HSE06's band edges", "program": "VASP 6.6.1 for the supercells' structures, with our DFT code for their energies, our DFT code for the band edges and the permittivity, and pydefect 0.10.1 for the correction", "known_error": "This sort of defect wasn't checked systematically, but donors' levels deeper than 0.1 eV were 0.4 eV from measured ones on average, and anion vacancies' 0.6 eV; formation energies were 0.5 eV off for Schottky and Frenkel pairs, nearly all in halides, and a like calculation of neutral oxygen vacancies was 0.8 eV off. All those tests but the oxygen vacancies' had VASP's energies for the supercells, and not our DFT code's. The cells weren't relaxed again in our DFT code, which would usually change the energies only slightly."}, "notes": ["Charges from +2 to 0 were calculated, in a supercell of 64 atoms whose images lie 9.7 Å apart. There, at one mean-value k-point, away from Γ, VASP relaxed twelve defect structures with PBEsol, and then, with r²SCAN, the best at each charge that the defect held. A relaxation stops, often at its first step in the second functional, once it is predicted to gain under 4 meV more in the first or 8 meV in the second, and that gain is counted. One that runs out of steps may have up to 50 meV left. The size correction (after Kumagai and Oba) uses a static permittivity of 9.3 to 10.1 by axis. Of two sites it is on the one that is lowest at a charge of +2, by 0.08 eV in PBEsol. Its other charges were started only there, and on another site its levels may differ.", "The remaining notes are on the crystal's structure and ground state.", "The gap in r²SCAN is typically 20 to 30% too narrow, by our tests."], "caution": "Some of these results are doubtful; see the notes after them.", "structure": {"cell": {"a": 5.343, "b": 5.098, "c": 6.342, "beta": 90.25}, "sites": [["Zn", "2a", 0.0787, 0, 0.3721], ["Zn", "2a", 0.4106, 0.5009, 0.8788], ["Ge", "2a", 0.4245, 0.503, 0.3704], ["Si", "2a", 0.0742, -0.0011, 0.8786], ["N", "2a", 0.0573, 0.3423, 0.9035], ["N", "2a", 0.091, 0.4007, 0.3482], ["N", "2a", 0.3864, 0.8991, 0.8603], ["N", "2a", 0.4361, 0.8653, 0.3879]], "relaxed_in": "r²SCAN", "starting_structure": "a calculated one from the Materials Project"}, "values": {"host_band_gap_eV": 4.16, "stable_charges": null, "transition_levels": [{"charges": "+2/+1", "above_valence_band_eV": null, "below_conduction_band_eV": null}, {"charges": "+1/0", "above_valence_band_eV": null, "below_conduction_band_eV": null}], "formation_energy_with_fermi_level_at_valence_band_top_eV": {"+2": -2.9, "+1": null, "0": 3.7}, "formation_energy_with_fermi_level_in_mid_gap_eV": 1.26, "growth_for_these_energies": {"chemical_potentials_from_elements_at_0_K_eV": {"Ge": 0.0, "Zn": 0.0}, "in_equilibrium_with": ["the phases into which the crystal would decompose, in its place", "elemental Ge", "elemental Zn", "solid ZnGeN₂ from the Materials Project"]}, "unpaired_electrons": {"+2": 0, "+1": 1, "0": 0}}, "ground_state": {"method": "r²SCAN", "program": "our DFT code", "energy_above_hull_meV_per_atom": 6, "magnetic_order": "none"}, "notes_on_the_results": {"notes": ["Aligned by the mean electrostatic potential, HSE06's valence-band top lies 0.68 eV below r²SCAN's, and its conduction-band bottom 0.26 eV above r²SCAN's, whose gap is 3.22 eV with the supercell's settings. Unless it is said below, a deep level stays put while those edges move, so its depth changes by that edge's shift.", "The formation energies and levels are from single points in our DFT code with r²SCAN, at the same k-point, on the structures that VASP relaxed: the perfect cell's and the defect's at charges of +2, +1 and 0, and also as the trapped electron distorts it. The elements' energies are our DFT code's too, as the chemical potentials are. The structures, the spins, the orbitals that decide which states count and the relaxation that follows a capture are VASP's. So are r²SCAN's own gap and band edges above.", "At a charge of +2, it has 4 N at 1.89 to 1.92 Å, where Zn had 4 N at 2.01 to 2.06 Å. At a charge of 0, it has 4 N at 2.06 to 2.42 Å, where Zn had 4 N at 2.01 to 2.06 Å. At a charge of +1 the defect has the localised electron. 31% of its orbital is on one Ge, with 50% in all on four N nearby. The Ge's 4 bonds to N, of 1.89 to 1.92 Å, lengthen by between 0.09 and 0.18 Å.", "By these energies the crystal can't form from N₂ at 1000 K and 1 bar (−1.03 eV for N), so, of the growths that its competing phases allow, the one that needs the least of that gas is taken, whether or not it is the best. These energies put the crystal 6 meV per atom above its competing phases of other formulas, which is within the functional's error, so it is taken as level with them, which narrows the chemical potentials' range or fixes them.", "The following capture's numbers are only for information, and aren't settled, since the energy of one of its two charges isn't. At a charge of +1 the defect can capture a hole from the valence-band top, which frees 3.22 eV. The atoms then move, by 1.5 amu^½ Å in mass-weighted distance, and give 1.13 eV to phonons, so the emission peaks at 2.09 eV. Of that relaxation, 0.21 eV is the correction for the cell's size, mostly for the ions' polarisation beyond it. The motion and its forces are only those within the cell. By the forces that set off that motion, the phonons' mean energy is 69 meV, and so the Huang–Rhys factor is 16. That makes the band 0.66 eV wide at half its height in the cold, and 0.71 eV at 300 K. The two states' parabolas cross 0.96 eV up, which is the classical barrier to capture without light. Any error in HSE06's gap passes into these energies.", "No run was made at a negative charge, since the search stops where PBEsol shows no level of the defect's own for more electrons, so such a state isn't ruled out.", "At a charge of +1 the electron is loosely trapped. In our tests such ones came out up to 1.1 eV deeper than in HSE06, so that charge's energy and levels aren't settled.", "These numbers aren't settled, and are only for information. The charges that came out stable are +2, +1 and 0. With the Fermi level at the valence-band top, the formation energy came out at 0.32 eV at a charge of +1. A localised carrier's energy is from an orbital of the distorted cell without it, and moves with its band edge from r²SCAN to HSE06. Counted from the valence-band top, the runs put the level (+2/+1) at 3.22 eV and the level (+1/0) at 3.38 eV.", "With the Fermi level less than 1.45 eV above the valence-band top its energy is below zero, so it would form until it had pushed the Fermi level back.", "Only the nearest neighbours are listed, so longer bonds may be left out. HSE06 often makes so wide a gap too narrow, by a few tenths of an eV or, in the widest, by over 2 eV, so levels may lie further from one edge or both than is given, and one just inside the true gap may be missed. The edges' error also passes into the formation energies of charged states, and of those with a shallow or localised carrier."]}, "run_times": {"this_property": ["Our DFT code, r²SCAN single point (16 atoms, 54 k-points): 17 s on 4 vCPUs (Intel Xeon Platinum 8259CL).", "Our DFT code, HSE06 single point with band energies (16 atoms, 36 k-points, bands at 3 k-points): 67 s on 16 vCPUs (Intel Xeon).", "Our DFT code, r²SCAN single point with band energies (16 atoms, 108 k-points, bands at 4 k-points): 25 s on 4 vCPUs (Intel Xeon 6975P-C).", "Our DFT code, r²SCAN DFPT Γ-point phonons, permittivity and Born charges with their ground state (16 atoms, 54 k-points, further k-points of its own for the field's response): 1.7 min on 4 vCPUs (Intel Xeon 6975P-C).", "pydefect, finite-size charge corrections, 16 runs: 2 to 4 s each on 4 vCPUs, summing to 48 s.", "Our DFT code, r²SCAN single point, 5 runs (64 atoms, 1 k-point): from 21 s to 57 s (spin-polarised, charged cell) on 4 vCPUs (Intel Xeon), summing to 2.8 min.", "Our DFT code, r²SCAN single point with band energies (16 atoms, 108 k-points, bands at 14 k-points): 40 s on 4 vCPUs (Intel Xeon).", "Its runs, timed or not, include those on the perfect crystal, and any on an element, but not those behind its hull of competing phases."]}}